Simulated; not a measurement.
{"formula": "SrCoGe2O6", "space_group": "C2/c", "property": "lattice thermal conductivity", "of": {"temperature_K": 600}, "method": {"name": "the phonons' Boltzmann equation with three-phonon, four-phonon and isotope scattering but none by spins, and wave-like tunnelling between branches, on forces from r²SCAN+U", "program": "The DFT code, phono3py 4.13 and FourPhonon 1.3, with our own scripts for the force constants", "known_error": "In our test of r²SCAN near 300 K on 7 crystals with such strongly damped phonons, it was typically a factor of 1.4 from the measured value, and mostly too low. None of those was a metal or a magnet, or held hydrogen."}, "notes": ["Those differ slightly, which adds to the error of any difference between the runs, and can by itself fail a check.", "The crystal is taken as perfectly ordered, and any mixing of its elements on one kind of site, as in a solid solution, would usually lower the conductivity, and greatly if their masses differ widely.", "The conductivity is a mean over directions, for the perfect lattice as it is at 0 K, whether or not that survives to this temperature.", "The force constants were fitted to the forces in 36 randomly displaced supercells, with Born charges found by perturbation theory with PBEsol+U, on the crystal as relaxed in that, with a U of 3.32 eV on Co.", "The forces are those of the antiferromagnetic state that was calculated, at 0 K. Heat that the spins carry is left out, and so is their scattering of phonons. That scattering would lower the lattice's part, above all where the spins are disordered. In our test at 300 K, MnF₂, MnO and MnTe, and NiO and Fe₂O₃ with a U, came out at 0.7 to 1.4 times their measured conductivities, but Cr₂O₃ at 3.4 times.", "The strongest bonds set the cubic forces' share, which says little of a loosely held atom.", "The carriers' medians are weighted by the heat that each mode carries, and that of the free path needn't be the product of the other two. These medians follow whichever modes still carry the heat, so more scattering can raise them.", "Branches are counted from the lowest at each wavevector.", "The phonons' mesh has 350 wavevectors, and a listed mode's share of the heat is that of all its equivalent wavevectors together. The modes nearest Γ also stand for the longer waves that the mesh misses, so their shares, and those of the lowest frequencies, depend on the mesh.", "Tunnelling between branches is in the conductivity, and is left out of the shares of the heat and of the medians.", "The heat capacity and the diffusivity too are the vibrations' alone.", "Wavevectors q are in the reciprocal axes of the conventional cell.", "The remaining notes are on the crystal's structure and ground state.", "In our tests on oxides, the gap in r²SCAN with a U missed measured ones by 0.5 eV on average, and was about as often too wide as too narrow.", "r²SCAN+U can choose the wrong magnetic order, or give one to a crystal that really has none."], "caution": "Some of these results are doubtful; see the notes after them.", "structure": {"cell": {"a": 10.264, "b": 9.273, "c": 5.501, "beta": 105.53}, "sites": [["Sr", "4e", 0, 0.1947, 0.25], ["Co", "4e", 0, 0.5917, 0.25], ["Ge", "8f", 0.2188, 0.0961, 0.789], ["O", "8f", 0.1071, 0.4161, 0.1325], ["O", "8f", 0.1452, 0.0201, 0.0206], ["O", "8f", 0.1444, 0.2597, 0.6896]], "relaxed_in": "r²SCAN+U (U = 2.3 eV on Co)", "starting_structure": "a calculated one from the Materials Cloud three-dimensional crystals database, as copied in the data set Massive Atomic Diversity"}, "values": {"conductivity_W_per_m_K": 2.7, "conductivity_by_axis_W_per_m_K": {"a": 2.7, "b": 2.4, "c": 2.9}, "principal_conductivities_W_per_m_K": [2.4, 2.6, 3.1], "isotopically_pure_conductivity_W_per_m_K": 2.7, "conductivity_in_100_nm_grains_W_per_m_K": 2.2, "conductivity_by_axis_within_one_100_nm_grain_W_per_m_K": {"a": 2.2, "b": 2.0, "c": 2.5}, "frequency_below_which_heat_is_carried_in_100_nm_grains_cm-1": {"50%": 67, "90%": 231}, "percent_of_heat_by_the_lowest_three_branches_in_100_nm_grains": 64, "lattice_thermal_diffusivity_mm2_per_s": 0.89, "isochoric_heat_capacity_MJ_per_m3_K": 3.02, "heat_carriers": {"median_free_path_nm": 15, "median_speed_km_per_s": 2.8, "median_lifetime_ps": 4.8, "percent_of_heat_capacity_that_carries_half_the_heat": 0.6}, "frequency_below_which_heat_is_carried_cm-1": {"50%": 58, "90%": 197}, "percent_of_heat_by_frequency_cm-1": {"0 to 50": 39, "50 to 100": 37, "100 to 150": 9, "150 to 200": 5, "200 to 250": 3, "250 to 300": 1, "300 to 350": 1, "350 to 400": 1, "over 400": 4}, "percent_of_heat_by_branch": {"1": 28, "2": 22, "3": 22, "4": 5, "5": 2, "6": 2, "7 to 60": 20}, "modes_that_carry_the_most_heat": [{"branch": 3, "at": "q = (1/5, 0, 0)", "equivalent_wavevectors": 2, "frequency_cm-1": 41, "speed_km_per_s": 5.9, "lifetime_ps": 20, "percent_of_heat": 4.7}, {"branch": 3, "at": "q = (0, 1/5, 0)", "equivalent_wavevectors": 2, "frequency_cm-1": 39, "speed_km_per_s": 5.3, "lifetime_ps": 16, "percent_of_heat": 3.5}, {"branch": 1, "at": "q = (1/5, 1/5, 0)", "equivalent_wavevectors": 4, "frequency_cm-1": 27, "speed_km_per_s": 2.8, "lifetime_ps": 30, "percent_of_heat": 3.0}, {"branch": 3, "at": "q = (0, 0, 1/7)", "equivalent_wavevectors": 2, "frequency_cm-1": 54, "speed_km_per_s": 5.6, "lifetime_ps": 9.3, "percent_of_heat": 2.8}, {"branch": 1, "at": "q = (0, 0, 1/7)", "equivalent_wavevectors": 2, "frequency_cm-1": 29, "speed_km_per_s": 3.2, "lifetime_ps": 23, "percent_of_heat": 2.2}, {"branch": 3, "at": "q = (1/5, 1/5, 0)", "equivalent_wavevectors": 4, "frequency_cm-1": 58, "speed_km_per_s": 5.5, "lifetime_ps": 5.2, "percent_of_heat": 2.1}, {"branch": 1, "at": "q = (1/5, 1/5, −1/7)", "equivalent_wavevectors": 4, "frequency_cm-1": 34, "speed_km_per_s": 2.7, "lifetime_ps": 19, "percent_of_heat": 2.0}, {"branch": 1, "at": "q = (1/5, 0, 0)", "equivalent_wavevectors": 2, "frequency_cm-1": 20, "speed_km_per_s": 2.9, "lifetime_ps": 32, "percent_of_heat": 1.9}], "heat_capacity_weighted_anharmonic_linewidth_percent_of_frequency": 4.2, "cubic_forces_at_classical_thermal_displacements_percent_of_harmonic": 22, "four_phonon_percent_of_heat_carrying_phonons_scattering": 9, "tunnelling_percent_of_conductivity": 22}, "ground_state": {"method": "r²SCAN+U", "program": "dft", "energy_above_hull_meV_per_atom": 0, "magnetic_order": "antiferromagnetic"}, "notes_on_the_results": {"notes": ["The direction of the lowest principal value lies along b.", "The conductivity would be 8% higher without four-phonon scattering, and unchanged in the relaxation-time approximation.", "Our own correction for the longest sound waves, which phono3py's mesh samples poorly, gives 13% of the conductivity.", "The grains' walls are taken to scatter every phonon. The conductivity in grains includes 0.59 W/(m K) of tunnelling, which was calculated again with the walls' scattering added to the modes' widths. The values by axis within one grain include tunnelling.", "Tunnelling isn't calculated again for the mean values without four-phonon scattering and with one isotope of each element, but is held at 0.59 W/(m K).", "By the fitted force constants, the lowest optical mode at Γ is 73 cm⁻¹, with 57% of its kinetic energy on Sr, 31% on Ge and 11% on O; and the lowest mode of the waves that double the cell, at q = (1/2, 1/2, 0), is 57 cm⁻¹, with 37% of its kinetic energy on Ge, 31% on Sr, 19% on O and 13% on Co. A mode can be low because its atoms are heavy, so these shares needn't show which atom is held most loosely.", "At 600 K its phonons are strongly damped. Heat then also shifts their frequencies, which is left out, and can change the value by a third or more.", "A separate calculation of its harmonic spectrum, by frozen waves, found no imaginary mode at its own wavevectors."]}, "run_times": {"this_property": ["Drawing of randomly displaced supercells: 3 s on 4 vCPUs (AMD EPYC).", "r²SCAN+U single point, 25 runs (spin-polarised): from 3.1 min (200 atoms, 2 k-points) to 17 min (200 atoms, 4 k-points) on 16 vCPUs (AMD EPYC), summing to 3.3 h.", "r²SCAN+U single point (120 atoms, 3 k-points, spin-polarised): 3.4 min on 32 vCPUs (AMD EPYC).", "r²SCAN+U single point, with its SCF unconverged, 11 runs (spin-polarised): from 15 min (120 atoms, 4 k-points) to 4.5 h (200 atoms, 4 k-points) on 16 vCPUs (AMD EPYC), summing to 14 h.", "r²SCAN+U single point, 11 runs (spin-polarised): from 42 min (120 atoms, 4 k-points) to 4.2 h (200 atoms, 4 k-points) on 32 vCPUs, summing to 18 h.", "r²SCAN+U single point, 3 runs (spin-polarised): from 18 min (120 atoms, 4 k-points) to 36 min (200 atoms, 1 k-point) on 16 vCPUs (AMD EPYC), summing to 85 min.", "PBEsol+U single point, 2 runs (40 atoms, 20 k-points, spin-polarised): 24 to 41 s each on 4 vCPUs (AMD EPYC).", "PBEsol+U single point (40 atoms, 84 k-points, spin-polarised): 28 s on 16 vCPUs (AMD EPYC).", "PBEsol+U search for the lowest filling of the orbitals (40 atoms, 6 k-points, spin-polarised, light settings): 99 s on 4 vCPUs (AMD EPYC).", "PBEsol+U relaxation (40 atoms, 20 k-points, spin-polarised, 6 steps): 20 s on 16 vCPUs (AMD EPYC).", "PBEsol+U single point with band energies, 3 runs (40 atoms, 84 k-points, spin-polarised): from 31 s (bands at 17 k-points) to 1.8 min (bands at 58 k-points) on 16 vCPUs, summing to 3.0 min.", "PBEsol+U DFPT permittivity and Born charges with their ground state (40 atoms, 45 k-points, 96-point k-mesh for the field's response in a reduced basis, spin-polarised): 12 min on 32 vCPUs (AMD EPYC).", "phono3py and FourPhonon, phonon Boltzmann transport with three-phonon scattering and randomly sampled four-phonon processes, after a fit of force constants to given forces (20 atoms, 350 three-phonon q-points): 5.1 min on 16 vCPUs (AMD EPYC).", "Together these used 890 vCPU-hours."]}}